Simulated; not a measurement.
{"formula": "Ba2SmInTe5", "space_group": "Cmc2_1", "property": "orbital make-up of the electronic states", "method": {"name": "r²SCAN+rVV10, with Löwdin's projections of the states", "program": "our DFT code", "known_error": "In our tests on 61 crystals, our DFT code and VASP agreed within 0.05 eV on a centre and 1 point on a share nine times in ten, but another choice of orbitals often changes a share by 10 to 60% of itself, and typically moves a centre by 0.1 eV, or by 0.3 for an early metal's d and 0.7 for a metal's p."}, "notes": ["Our DFT code projects the states on free atoms' orbitals, made orthogonal by Löwdin's method, and our own script averages over energy, so counts and shares are approximate.", "A shell's centre is the mean energy of the middle 80% of its filled states, over all its element's atoms, and its marks are the means around their 10% and 90% points. Its count includes its share of the bonds, so a formally empty shell has one too.", "Energies are from the valence-band top, and states are counted down to −17 eV. A shell may have gaps between its marks, so its centre is a mean and needn't be a level. Weight in a distant band can pull a mark far out, and the centre too.", "The shares of the highest filled and the lowest empty state are means over any states that are degenerate with them. Those within 0.3 eV can differ, since a flatter band nearby can outweigh that state.", "The rest of the states lies in shells that aren't named, such as most elements' outer s, or in no orbital, as between the atoms. Most metals' empty p shells aren't projected on, so their neighbours' counts and shares take in part of that weight.", "The empty d shell of Ba is projected on for the shares, and not for the counts.", "The d shells of Ba and Sm are wide enough to take in part of the neighbours' states, so their weight in the filled states can be too high.", "These states are calculated without spin–orbit coupling, which would split Ba 5p, In 5p and Te 5p.", "The remaining notes are on the crystal's structure and ground state.", "Sm is calculated as trivalent, with its 4f electrons held in the core, so their moment and levels are left out. Its PAW file is pslibrary's, regenerated with an added f projector that was set by agreement with VASP.", "Sm's empty 4f level may really lie below the conduction band, and narrow the gap.", "Without spin–orbit coupling, a narrow gap in r²SCAN+rVV10 of a compound of Sb, Te, Hg or Tl can be too wide as well as too narrow.", "With spin–orbit coupling a gap in r²SCAN+rVV10 is usually too narrow, so it needn't be nearer the real one than the gap without.", "The ground state's values with spin–orbit coupling are our DFT code's without it, plus the changes that VASP finds in r²SCAN, since our DFT code can't add it with our PAW files that hold 4f electrons in the core."], "caution": "The crystal's structure or ground state is in some doubt; see the notes after the results.", "values": {"filled_shells": {"Ba 5p": {"electrons_per_atom": 6.0, "centre_eV": -12.96, "lower_mark_eV": -13.1, "upper_mark_eV": -12.5}, "Sm 5d": {"electrons_per_atom": 1.9, "centre_eV": null, "lower_mark_eV": null, "upper_mark_eV": -1.0}, "In 5s": {"electrons_per_atom": 1.1, "centre_eV": -5.97, "lower_mark_eV": -11.0, "upper_mark_eV": -3.7}, "In 5p": {"electrons_per_atom": 1.8, "centre_eV": null, "lower_mark_eV": null, "upper_mark_eV": -1.4}, "Te 5s": {"electrons_per_atom": 1.8, "centre_eV": -10.17, "lower_mark_eV": -11.2, "upper_mark_eV": -8.5}, "Te 5p": {"electrons_per_atom": 4.8, "centre_eV": -1.68, "lower_mark_eV": -3.4, "upper_mark_eV": -0.6}}, "shares_within_0.3_eV_of_the_valence_band_top_percent": {"Te 5p": 91, "Ba 5d": 3, "Sm 5d": 3, "In 5p": 1, "Te 5s": 1, "the rest": 2}, "shares_within_0.3_eV_of_the_conduction_band_bottom_percent": {"In 5s": 36, "Te 5p": 33, "In 5p": 8, "Ba 5d": 7, "Te 5s": 7, "Sm 5d": 4, "the rest": 5}, "shares_of_the_highest_filled_state_percent": {"Te 5p": 95, "Ba 5d": 2, "Sm 5d": 1, "In 5p": 1, "the rest": 2}, "shares_of_the_lowest_empty_state_percent": {"In 5s": 39, "Te 5p": 30, "Te 5s": 10, "In 5p": 8, "Ba 5d": 7, "Sm 5d": 2, "the rest": 4}}, "structure": {"cell": {"a": 4.571, "b": 20.313, "c": 14.19}, "sites": [["Ba", "4a", 0, 0.1186, 0], ["Ba", "4a", 0, 0.1292, 0.3657], ["Sm", "4a", 0, 0.2091, 0.6646], ["In", "4a", 0, 0.4437, 0.2482], ["Te", "4a", 0, 0.0474, 0.6315], ["Te", "4a", 0, 0.2923, 0.018], ["Te", "4a", 0, 0.3107, 0.3204], ["Te", "4a", 0, 0.358, 0.6808], ["Te", "4a", 0, 0.4959, 0.9205]], "relaxed_in": "r²SCAN+rVV10", "starting_structure": "a measured one from the Crystallography Open Database"}, "ground_state": {"method": "r²SCAN+rVV10", "program": "our DFT code", "energy_above_hull_meV_per_atom": 0, "magnetic_order_without_4f_moments": "none"}, "notes_on_the_results": {"notes": ["Part of Sm 5d lies far down, among the s bands, which pull its lower mark down to −8.5 eV, and can pull its centre too, which comes out at −2.34 eV, so neither is given as a value.", "Part of In 5p lies far down, among the s bands, which pull its lower mark down to −10.7 eV, and can pull its centre too, which comes out at −4.47 eV, so neither is given as a value.", "The highest energy at which Ba 5p holds most of the states is −12.77 eV, and the next band begins 1.30 eV above that.", "The remaining notes are on the crystal's structure and ground state.", "The ground state's band edges weren't searched for again with spin–orbit coupling, so its gap with that may be too wide."]}, "run_times": {"this_property": ["Our DFT code, r²SCAN+rVV10 single point with density of states, 2 runs (18 atoms, 108 k-points, 676-point k-mesh for the density of states): 4.4 to 4.5 min each on 16 vCPUs (AMD EPYC).", "Of these, the runs added for the analysis of the shells (methods run: r²SCAN+rVV10) used 70 vCPU-minutes.", "Of these, the runs added for the analysis of the band edges (methods run: r²SCAN+rVV10) used 71 vCPU-minutes.", "A calculation may also rest on runs that weren't added for it."]}}